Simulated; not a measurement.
{"material": "amorphous La₄₃Al₂₃Hf₂₀Nb₁₄ oxide", "family": "amorphous high-κ oxides", "design": {"base": "La", "second": "Al", "second_percent": 23, "third": "Hf", "third_percent": 20, "fourth": "Nb", "fourth_percent": 14, "nitrogen": 0}, "nominal_atomic_percent": {"Al": 8.39, "Hf": 7.3, "La": 15.69, "Nb": 5.11, "O": 63.5}, "method": "The learned potential PET-MAD-S 1.6 cooled 6 melts of about 99 atoms (starting temperature 3300 to 4100 K) at 72 to 90 K/ps, with its pressure corrected to DFT's, to 45% of their starting temperature, and then to 300 K in a few ps. r²SCAN+rVV10 then relaxed each glass's atoms and volume at 0 K. Springs kept the hot anions from pairing. So fast a quench leaves more disorder than a real glass has, and the composition may really crystallise or unmix. VASP then calculated the cells in r²SCAN+rVV10 at one k-point, without spin. A cell counts as relaxed if no force is over 0.15 eV/Å. A learned potential proposes how the ions follow a strain or a field, and directions in which it slides are pinned. That can leave one cell's modulus a fifth too high. The moduli are Voigt's averages, an upper bound. Neighbours are counted within 1.32 times the cation's usual distance to its three nearest anions, and their means are over the cations. The mean bond length averages each kind of bond's median. The formation energy is from the elements' crystals and molecules, whose runs had their own cutoff and k-meshes, with no correction. The electrons' responses are plain r²SCAN's. The spectrum is of independent electrons on a finer mesh, with the empty bands raised by HSE06's shift. Tauc's line is fitted where α is 30,000 to 200,000 per cm, and no gap is given where it ends well below the cells' lowest transitions. The index is at 633 nm, from ε∞ in a finite field, with that spectrum's dispersion.", "check_against_measurements": {"summary": "Against measurements on dense films and bulk glasses of oxides and oxynitrides, this method's mean error, and its root-mean-square error in a change, were: density 1% low and 5% (45 cases); Young's modulus 18% low and 21% (29 cases); index 1% high and 3% (34 cases); dielectric constant κ 3% low and 37% (76 cases); Tauc gap 13% low and 23% (31 cases, and 1 with no value). Over amorphous materials of all sorts, they were 1% high and 2% for 50 bond lengths, and 1% high and 13% for 53 coordination numbers. No formation energy or thermal conductivity was compared.", "properties": {"density": {"bar": "met", "least_change_taken_as_resolved": "12%"}, "Young's modulus": {"bar": "missed, with an error in a change of 21% (23% among films), against a bar of 11% and 64% for predicting no change", "least_change_taken_as_resolved": "26%"}, "refractive index": {"bar": "missed, with an error in a change of 4.1% among films, against a bar of 3.5% and 19% for predicting no change", "least_change_taken_as_resolved": "7%"}, "dielectric constant κ": {"bar": "missed, with an error in a change of 37% (45% among films), against a bar of 15% and 90% for predicting no change", "least_change_taken_as_resolved": "57%"}, "Tauc gap": {"bar": "missed, with an error in a change of 23%, against a bar of 9% and 39% for predicting no change", "least_change_taken_as_resolved": "26%"}, "mean bond length": {"bar": "missed, with an error in a change of 2.7% among films, against a bar of 2% and 22% for predicting no change", "least_change_taken_as_resolved": "4%"}, "mean coordination number": {"bar": "missed, with an error in a change of 13% (15% among films), against a bar of 10% and 69% for predicting no change", "least_change_taken_as_resolved": "17%"}}}, "known_limit": "In the comparison with measurements, five of nine films with much La or Zr had a calculated κ of 1.6 to 1.8 times the measured one, though two of LaLuO₃ had a third too little. So a rise in κ that comes from adding either may not be real.", "density_g_per_cm3": {"mean": 6.115, "standard_error": 0.049, "cells": 6}, "youngs_modulus_gpa": {"mean": 95.898, "standard_error": 4.094, "cells": 6}, "refractive_index": {"mean": 2.017, "standard_error": 0.006, "cells": 4}, "static_dielectric_constant": {"mean": 19.872, "standard_error": 0.692, "cells": 4}, "tauc_gap_ev": {"mean": 4.654, "standard_error": 0.091, "cells": 4}, "mean_coordination": {"mean": 6.138, "standard_error": 0.042, "cells": 6}, "mean_bond_length_angstrom": {"mean": 2.235, "standard_error": 0.002, "cells": 6}, "formation_energy_ev_per_atom": {"mean": -3.53, "standard_error": 0.008, "cells": 6}, "reuss_lower_bound_on_youngs_modulus_gpa": 82.755, "neighbours": {"Al": {"O": {"number": 4.32, "median_distance_angstrom": 1.776}}, "Hf": {"O": {"number": 6.023, "median_distance_angstrom": 2.09}}, "La": {"O": {"number": 7.333, "median_distance_angstrom": 2.503}}, "Nb": {"O": {"number": 5.645, "median_distance_angstrom": 1.968}}, "O": {"Al": {"number": 0.571, "median_distance_angstrom": 1.776}, "Hf": {"number": 0.685, "median_distance_angstrom": 2.09}, "La": {"number": 1.804, "median_distance_angstrom": 2.503}, "Nb": {"number": 0.463, "median_distance_angstrom": 1.968}}}, "spectrum": {"note": "Near and below the gap it includes the defect states that so fast a quench leaves.", "photon_energy_ev": [3.7, 4.2, 4.7, 5.2, 5.7, 6.2, 6.7, 7.2, 7.7], "epsilon_2": [0.0, 0.0, 0.018, 0.291, 0.925, 1.746, 2.66, 3.568, 3.94]}, "notes_on_the_results": {"remarks": ["HSE06's highest filled and lowest empty levels at Γ, which may be a defect's, lie 4.57, 4.43, 4.92, 4.41 eV apart in the cells. It puts the six levels on each side of the gap 1.13 eV further apart, on average, than r²SCAN does.", "Tauc's line is fitted to the cells' mean r²SCAN spectrum of independent electrons, raised by that much, where α is 30,000 to 200,000 cm⁻¹. α first reaches 10,000 cm⁻¹ at 4.95 eV and 100,000 cm⁻¹ at 5.70 eV.", "The cells' own indices are 2.029, 2.011, 2.004, 2.024, and those cells' mean density is 6.173 g/cm³."]}, "run_times": ["melt and quench on the learned potential PET-MAD-S 1.6 (with VASP's single points, to correct its pressure), 6 runs (96 to 102 atoms): 5,135 to 5,630 s each on 4 vCPUs (AMD EPYC, Intel Xeon).", "r²SCAN+rVV10 relaxation in VASP, 6 runs (96 to 102 atoms): 854 to 2,909 s each on 16 vCPUs (AMD EPYC).", "r²SCAN response to a field in VASP, 4 runs (96 to 101 atoms): 1,634 to 3,398 s each on 16 vCPUs (AMD EPYC, Intel Xeon).", "r²SCAN+rVV10 force constants in VASP, 4 runs (96 to 101 atoms): 592 to 1,307 s each on 16 vCPUs (AMD EPYC).", "r²SCAN+rVV10 elastic constants in VASP, 6 runs (96 to 102 atoms): 1,506 to 3,143 s each on 16 vCPUs (AMD EPYC, Intel Xeon).", "HSE06 levels in VASP, 4 runs (96 to 101 atoms): 331 to 620 s each on 16 vCPUs (AMD EPYC).", "r²SCAN optical spectrum in VASP, 4 runs (96 to 101 atoms): 1,003 to 1,215 s each on 16 vCPUs (AMD EPYC)."]}